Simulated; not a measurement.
{"formula": "CoCu2Al7", "space_group": "P4/mnc", "property": "dilute substitutional solute", "of": {"solute": "Sn"}, "method": {"name": "r²SCAN supercell, relaxed in a fixed cell and corrected for its strain", "program": "dft", "known_error": "In pure non-magnetic metals, plain r²SCAN missed 22 measured heats of solution by 0.13 eV on average and up to 0.5, 32 changes of volume by 0.6 Å³ and up to 3.8, with transition metals' the worst, and 18 bindings with a vacancy by 0.07 eV and up to 0.2, and all three heats at saturation were 0.3 to 0.7 eV too high; no compound was checked."}, "notes": ["One atom of Sn took the place of one of Al or Cu or Co in a supercell of 80 atoms that repeats every 8.8 Å, and the atoms were relaxed in the fixed cell. Each of five unlike sites was calculated.", "An element's sites are numbered in the order in which the structure lists them.", "The remaining notes are on the crystal's structure and ground state.", "r²SCAN puts the magnetic metals Cr, Fe and Co too low in energy beside many of their compounds, so one that has been made can seem unstable, most of all where that element is among its competing phases."], "structure": {"cell": {"a": 6.254, "c": 14.605}, "sites": [["Co", "4e", 0, 0, 0.2018], ["Cu", "8h", 0.2282, 0.409, 0], ["Al", "4e", 0, 0, 0.3683], ["Al", "8g", 0.3442, 0.8442, 0.25], ["Al", "16i", 0.0867, 0.7042, 0.0999]], "relaxed_in": "r²SCAN", "starting_structure": "a calculated one from the Materials Project"}, "values": {"replaces": "Al", "site": ["Al", "8g", 0.3442, 0.8442, 0.25], "heat_of_solution_from_its_element_eV": 0.86, "chemical_potential_of_the_replaced_atom_for_that_heat_from_its_element_eV": -0.07, "heat_of_solution_at_saturation_eV": 0.86, "change_of_volume_Å3_per_solute_atom": 7.4}, "ground_state": {"method": "r²SCAN", "program": "dft", "energy_above_hull_meV_per_atom": 10, "magnetic_order": "none"}, "notes_on_the_results": {"notes": ["Its heat of solution on Al2 is 0.86 eV, counted from grey Sn (space group Fd-3m). That is for the growth of the host that favours the solute most, with a chemical potential, counted from the element at 0 K, of −0.07 eV for Al, in equilibrium with solid CoAl₃ (structure by analogy) and solid Co₂Al₅ from the Materials Project. The heat would be 0.91 eV on Al1, 1.26 eV on Al3, 2.45 eV on Cu and 3.64 eV on Co, in the growth that favours each. So those differences needn't be site preferences. The Sn prefers the site of Al2 to that of Cu by 1.62 eV where the host is grown poorest in Al, and the site of Al2 to that of Cu by 1.58 eV where it is poorest in Cu or Co. None of the compounds of Sn that were calculated would form first in that growth, so the heat at saturation is the same. The higher the heat at saturation, the less dissolves. r²SCAN puts grey tin about 0.1 eV too low beside the metal, which raises a heat that is counted from it.", "With the Sn on Al2, relaxing moves the nearest atoms: 2 Co by 0.03 Å outwards; 7 Al by 0.03 to 0.25 Å outwards. The Sn ends 0.21 Å off the site, and as nearest neighbours has 2 Co at 2.57 Å and 9 Al at 2.78 to 3.06 Å. By the cell's stress and the host's bulk modulus, each atom of Sn would swell the crystal by 7.4 Å³, or 51% of a mean atom's volume. For the fixed cell's strain, 0.01 eV has been taken off its energy there. This state has no moments, and no run started with one on the solute.", "On Al1 the Sn would change the volume by +7.4 Å³, and has 1 Co at 2.49 Å and 4 Cu at 2.70 Å. On Al3 it would change the volume by +8.2 Å³, and has 1 Co at 2.52 Å, 3 Cu at 2.60 to 2.63 Å and 7 Al at 2.78 to 3.02 Å. On Cu it would change the volume by +16.7 Å³, and has 2 Cu at 2.58 to 2.66 Å and 8 Al at 2.69 to 2.83 Å. On Co it would change the volume by +24.9 Å³, and has 9 Al at 2.56 to 2.81 Å.", "No site between the atoms was calculated. Each cell was relaxed again after the Sn had been pushed 0.3 Å off its place, so that no symmetry could hold it. That gained no more than 0.02 eV. A lower form may still have been missed. Zero-point motion and the entropy of vibrations are left out."]}, "run_times": {"this_property": ["Choice of a supercell: 3 s on 16 vCPUs (AMD EPYC).", "r²SCAN single point, 13 runs: from 25 s (40 atoms, 256 k-points) to 3.5 min (80 atoms, 128 k-points) on 16 vCPUs, summing to 21 min.", "r²SCAN relaxation in a fixed cell, 15 runs (80 atoms, 18 k-points): from 34 s (5 steps) to 98 s (6 steps) on 16 vCPUs, summing to 15 min.", "Together these used 9.7 vCPU-hours.", "Its runs, timed or not, include those on the perfect crystal, but not any shared ones behind its elements' energies and its competing phases."]}}